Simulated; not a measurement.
{"series": "GaN with 4 X on cation sites and 4 Si on cation sites, in a cell of 48 formula units, stress-free", "what_changes": "the element X", "about": "These values are gathered from the members' own records, and the series may have further members that aren't given here. A pair of members is compared in the methods that have both. The methods disagree on it if two put it in opposite orders, each by more than any stated margin, and it's otherwise too close to tell if one is within that margin. Signs are counted likewise. A percentage is null where the mean size is within the margin. Agreement between methods doesn't show that they're right.", "quantities": [{"quantity": "the rock salt phase's energy over the wurtzite phase's, in meV per formula unit", "methods_and_checks": ["DFT, from structures that the learned potential PET-MAD proposed. Each semilocal functional has its own relaxations, and any other method is a single point on those of r²SCAN+rVV10. Rock salt's cations are always quasi-random. The nearest checks against measurements follow, for r²SCAN+rVV10. The dopant's share past which rock salt is lower than wurtzite, against where it first appears in films: 33% off on 4 values (mark 25%). This missed our marks. It's 49% against 35 to 40% in AlScN, 37% against 58% in ZnMgO, and 19% against 30% in AlCrN."], "members": [{"member": "Mg", "r²SCAN+rVV10": 764.0, "r²SCAN": 817.1, "PBEsol": 717.4, "LDA": 730.0, "HSE06": 817.6}, {"member": "Ca", "r²SCAN+rVV10": 711.8, "r²SCAN": 762.0, "PBEsol": 661.2, "LDA": 671.7, "HSE06": 772.0}, {"member": "Zn", "r²SCAN+rVV10": 842.2, "r²SCAN": 895.8, "PBEsol": 798.7, "LDA": 817.1, "HSE06": 894.7}, {"member": "Be", "r²SCAN+rVV10": 878.6, "r²SCAN": 924.6, "PBEsol": 826.7, "LDA": 844.8, "HSE06": 920.8}, {"member": "Sr", "note": "No value, as the rock salt phase distorted past our own limit of 0.40 Å rms."}], "agreement": {"margin": 2.0, "all methods": {"on_each_member's_sign": {"agree": 4, "disagree": 0}, "on_each_pair's_order": {"agree": 6, "disagree": 0}}, "r²SCAN against r²SCAN+rVV10": {"on_each_member's_sign": {"agree": 4, "disagree": 0}, "on_each_pair's_order": {"agree": 6, "disagree": 0}, "mean_difference": 50.7, "mean_absolute_difference_as_percent_of_the_mean_size": 6.3, "mean_absolute_difference_in_changes_between_members_as_percent_of_their_mean_size": 4.4}, "PBEsol against r²SCAN+rVV10": {"on_each_member's_sign": {"agree": 4, "disagree": 0}, "on_each_pair's_order": {"agree": 6, "disagree": 0}, "mean_difference": -48.1, "mean_absolute_difference_as_percent_of_the_mean_size": 6.0, "mean_absolute_difference_in_changes_between_members_as_percent_of_their_mean_size": 5.0}, "LDA against r²SCAN+rVV10": {"on_each_member's_sign": {"agree": 4, "disagree": 0}, "on_each_pair's_order": {"agree": 6, "disagree": 0}, "mean_difference": -33.2, "mean_absolute_difference_as_percent_of_the_mean_size": 4.2, "mean_absolute_difference_in_changes_between_members_as_percent_of_their_mean_size": 7.8}, "HSE06 against r²SCAN+rVV10": {"on_each_member's_sign": {"agree": 4, "disagree": 0}, "on_each_pair's_order": {"agree": 6, "disagree": 0}, "mean_difference": 52.1, "mean_absolute_difference_as_percent_of_the_mean_size": 6.5, "mean_absolute_difference_in_changes_between_members_as_percent_of_their_mean_size": 9.5}}}, {"quantity": "the wurtzite phase's gap, in eV", "methods_and_checks": ["DFT, from structures that the learned potential PET-MAD proposed. Each semilocal functional has its own relaxations, and any other method is a single point on those of r²SCAN+rVV10. The gap counts a defect's level. The nearest checks against measurements follow. The HSE06 gap, against AlScN, AlBN, AlYN and ZnMgO films: 12% off on 13 values (mark 10%); the changes are 39% off; 7 of 8 go the right way. This missed our marks."], "members": [{"member": "Mg", "r²SCAN+rVV10": 2.25, "r²SCAN": 2.25, "PBEsol": 1.76, "LDA": 1.99, "HSE06": 3.15}, {"member": "Ca", "r²SCAN+rVV10": 2.02, "r²SCAN": 2.02, "PBEsol": 1.56, "LDA": 1.78, "HSE06": 2.94}, {"member": "Zn", "r²SCAN+rVV10": 1.99, "r²SCAN": 2.0, "PBEsol": 1.53, "LDA": 1.75, "HSE06": 2.92}, {"member": "Be", "r²SCAN+rVV10": 2.44, "r²SCAN": 2.44, "PBEsol": 1.95, "LDA": 2.17, "HSE06": 3.33}, {"member": "Sr", "r²SCAN+rVV10": 1.74, "r²SCAN": 1.73, "PBEsol": 1.29, "LDA": 1.49, "HSE06": 2.66}], "agreement": {"margin": 0.03, "all methods": {"on_each_member's_sign": {"agree": 5, "disagree": 0}, "on_each_pair's_order": {"agree": 9, "disagree": 0, "too_close_to_tell": 1}}, "r²SCAN against r²SCAN+rVV10": {"on_each_member's_sign": {"agree": 5, "disagree": 0}, "on_each_pair's_order": {"agree": 9, "disagree": 0, "too_close_to_tell": 1}, "mean_difference": 0.0, "mean_absolute_difference_as_percent_of_the_mean_size": 0.2, "mean_absolute_difference_in_changes_between_members_as_percent_of_their_mean_size": 2.4}, "PBEsol against r²SCAN+rVV10": {"on_each_member's_sign": {"agree": 5, "disagree": 0}, "on_each_pair's_order": {"agree": 9, "disagree": 0, "too_close_to_tell": 1}, "mean_difference": -0.47, "mean_absolute_difference_as_percent_of_the_mean_size": 22.5, "mean_absolute_difference_in_changes_between_members_as_percent_of_their_mean_size": 6.6}, "LDA against r²SCAN+rVV10": {"on_each_member's_sign": {"agree": 5, "disagree": 0}, "on_each_pair's_order": {"agree": 9, "disagree": 0, "too_close_to_tell": 1}, "mean_difference": -0.252, "mean_absolute_difference_as_percent_of_the_mean_size": 12.1, "mean_absolute_difference_in_changes_between_members_as_percent_of_their_mean_size": 4.8}, "HSE06 against r²SCAN+rVV10": {"on_each_member's_sign": {"agree": 5, "disagree": 0}, "on_each_pair's_order": {"agree": 9, "disagree": 0, "too_close_to_tell": 1}, "mean_difference": 0.912, "mean_absolute_difference_as_percent_of_the_mean_size": 43.7, "mean_absolute_difference_in_changes_between_members_as_percent_of_their_mean_size": 6.0}}}, {"quantity": "the barrier to uniform reversal by the layered hexagonal structure, in meV per formula unit", "methods_and_checks": ["DFT, from structures that the learned potential PET-MAD proposed. Each semilocal functional has its own relaxations, and any other method is a single point on those of r²SCAN+rVV10. A barrier is its top over the starting state, so it leaves out the larger climb from any lower structure on the way. Barriers have no measured values. The nearest checks against measurements follow, for r²SCAN+rVV10. The steepest slope of a uniform reversal's energy against its polarisation, in stress-free cells, against alloy films' coercive fields: 4.0 times as large on 9 values (mark 50%). This missed our marks. In clamped AlScN it's 6 times. Films switch by nuclei and moving walls. That slope's relative changes, against those of coercive fields: the changes are 39% off; 12 of 14 go the right way. This met our marks."], "members": [{"member": "Mg", "r²SCAN+rVV10": 440.6, "r²SCAN": 448.3, "PBEsol": 414.3, "LDA": 428.2, "HSE06": 443.5}, {"member": "Ca", "r²SCAN+rVV10": 429.0, "r²SCAN": 438.0, "PBEsol": 397.4, "LDA": 409.1, "HSE06": 435.8}, {"member": "Zn", "r²SCAN+rVV10": 461.7, "r²SCAN": 468.3, "PBEsol": 433.4, "LDA": 449.9, "HSE06": 462.9}, {"member": "Be", "r²SCAN+rVV10": 459.2, "r²SCAN": 463.3, "PBEsol": 433.5, "LDA": 449.8, "HSE06": 457.7}, {"member": "Sr", "r²SCAN+rVV10": 459.3, "r²SCAN": 465.3, "PBEsol": 422.6, "LDA": 437.9, "HSE06": 462.3}], "agreement": {"margin": 2.0, "all methods": {"on_each_member's_sign": {"agree": 5, "disagree": 0}, "on_each_pair's_order": {"agree": 7, "disagree": 1, "too_close_to_tell": 2}}, "r²SCAN against r²SCAN+rVV10": {"on_each_member's_sign": {"agree": 5, "disagree": 0}, "on_each_pair's_order": {"agree": 9, "disagree": 0, "too_close_to_tell": 1}, "mean_difference": 6.68, "mean_absolute_difference_as_percent_of_the_mean_size": 1.5, "mean_absolute_difference_in_changes_between_members_as_percent_of_their_mean_size": 13.7}, "PBEsol against r²SCAN+rVV10": {"on_each_member's_sign": {"agree": 5, "disagree": 0}, "on_each_pair's_order": {"agree": 8, "disagree": 0, "too_close_to_tell": 2}, "mean_difference": -29.7, "mean_absolute_difference_as_percent_of_the_mean_size": 6.6, "mean_absolute_difference_in_changes_between_members_as_percent_of_their_mean_size": 32.5}, "LDA against r²SCAN+rVV10": {"on_each_member's_sign": {"agree": 5, "disagree": 0}, "on_each_pair's_order": {"agree": 8, "disagree": 0, "too_close_to_tell": 2}, "mean_difference": -15.0, "mean_absolute_difference_as_percent_of_the_mean_size": 3.3, "mean_absolute_difference_in_changes_between_members_as_percent_of_their_mean_size": 38.2}, "HSE06 against r²SCAN+rVV10": {"on_each_member's_sign": {"agree": 5, "disagree": 0}, "on_each_pair's_order": {"agree": 8, "disagree": 0, "too_close_to_tell": 2}, "mean_difference": 2.48, "mean_absolute_difference_as_percent_of_the_mean_size": 0.7, "mean_absolute_difference_in_changes_between_members_as_percent_of_their_mean_size": 21.9}}}, {"quantity": "the barrier on the lowest free path found, in meV per formula unit", "methods_and_checks": ["DFT, from structures that the learned potential PET-MAD proposed. Each semilocal functional has its own relaxations, and any other method is a single point on those of r²SCAN+rVV10. A barrier is its top over the starting state, so it leaves out the larger climb from any lower structure on the way. On a free path the rows of atoms needn't reverse in step, so its barrier depends on the cell's size. The main method is r²SCAN+rVV10. The other methods have only the saddle that is highest in the main one. Barriers have no measured values. The nearest checks against measurements follow, for r²SCAN+rVV10. The steepest slope of a uniform reversal's energy against its polarisation, in stress-free cells, against alloy films' coercive fields: 4.0 times as large on 9 values (mark 50%). This missed our marks. In clamped AlScN it's 6 times. Films switch by nuclei and moving walls. That slope's relative changes, against those of coercive fields: the changes are 39% off; 12 of 14 go the right way. This met our marks."], "members": [{"member": "Mg", "r²SCAN+rVV10": 106.5, "r²SCAN": 101.0, "PBEsol": 100.1, "LDA": 106.7, "HSE06": 97.7}, {"member": "Ca", "r²SCAN+rVV10": 96.3, "r²SCAN": 91.3, "PBEsol": 90.1, "LDA": 96.1, "HSE06": 88.3}, {"member": "Zn", "r²SCAN+rVV10": 108.4, "r²SCAN": 102.2, "PBEsol": 102.0, "LDA": 109.5, "HSE06": 98.3}, {"member": "Be", "r²SCAN+rVV10": 104.9, "r²SCAN": 99.1, "PBEsol": 99.7, "LDA": 106.8, "HSE06": 95.9}, {"member": "Sr", "r²SCAN+rVV10": 92.1, "r²SCAN": 87.2, "PBEsol": 85.8, "LDA": 91.5, "HSE06": 84.1}], "agreement": {"margin": 2.0, "all methods": {"on_each_member's_sign": {"agree": 5, "disagree": 0}, "on_each_pair's_order": {"agree": 8, "disagree": 0, "too_close_to_tell": 2}}, "r²SCAN against r²SCAN+rVV10": {"on_each_member's_sign": {"agree": 5, "disagree": 0}, "on_each_pair's_order": {"agree": 8, "disagree": 0, "too_close_to_tell": 2}, "mean_difference": -5.48, "mean_absolute_difference_as_percent_of_the_mean_size": 5.4, "mean_absolute_difference_in_changes_between_members_as_percent_of_their_mean_size": 7.9}, "PBEsol against r²SCAN+rVV10": {"on_each_member's_sign": {"agree": 5, "disagree": 0}, "on_each_pair's_order": {"agree": 8, "disagree": 0, "too_close_to_tell": 2}, "mean_difference": -6.1, "mean_absolute_difference_as_percent_of_the_mean_size": 6.0, "mean_absolute_difference_in_changes_between_members_as_percent_of_their_mean_size": 6.1}, "LDA against r²SCAN+rVV10": {"on_each_member's_sign": {"agree": 5, "disagree": 0}, "on_each_pair's_order": {"agree": 8, "disagree": 0, "too_close_to_tell": 2}, "mean_difference": 0.48, "mean_absolute_difference_as_percent_of_the_mean_size": 0.8, "mean_absolute_difference_in_changes_between_members_as_percent_of_their_mean_size": 14.7}, "HSE06 against r²SCAN+rVV10": {"on_each_member's_sign": {"agree": 5, "disagree": 0}, "on_each_pair's_order": {"agree": 8, "disagree": 0, "too_close_to_tell": 2}, "mean_difference": -8.78, "mean_absolute_difference_as_percent_of_the_mean_size": 8.6, "mean_absolute_difference_in_changes_between_members_as_percent_of_their_mean_size": 12.1}}}, {"quantity": "the polarisation that reverses by the layered hexagonal structure, in μC/cm²", "methods_and_checks": ["DFT, from structures that the learned potential PET-MAD proposed. Each semilocal functional has its own relaxations, and any other method is a single point on those of r²SCAN+rVV10. The nearest checks against measurements follow, for r²SCAN+rVV10. The polarisation, against the remanent one of AlScN, AlBN, AlYN, AlGdN, GaScN and ZnMgO films: 7% off on 15 values (mark 10%); the changes are 37% off; 6 of 6 go the right way. This met our marks."], "members": [{"member": "Mg", "r²SCAN+rVV10": 134.9, "r²SCAN": 134.3, "PBEsol": 134.5, "LDA": 137.2}, {"member": "Ca", "r²SCAN+rVV10": 132.5, "r²SCAN": 131.8, "PBEsol": 132.1, "LDA": 134.8}, {"member": "Zn", "r²SCAN+rVV10": 135.7, "r²SCAN": 135.0, "PBEsol": 135.3, "LDA": 138.1}, {"member": "Be", "r²SCAN+rVV10": 137.8, "r²SCAN": 137.1, "PBEsol": 137.5, "LDA": 140.3}, {"member": "Sr", "r²SCAN+rVV10": 131.2, "r²SCAN": 130.5, "PBEsol": 130.7, "LDA": 133.3}], "agreement": {"margin": 0.3, "all methods": {"on_each_member's_sign": {"agree": 5, "disagree": 0}, "on_each_pair's_order": {"agree": 10, "disagree": 0}}, "r²SCAN against r²SCAN+rVV10": {"on_each_member's_sign": {"agree": 5, "disagree": 0}, "on_each_pair's_order": {"agree": 10, "disagree": 0}, "mean_difference": -0.68, "mean_absolute_difference_as_percent_of_the_mean_size": 0.5, "mean_absolute_difference_in_changes_between_members_as_percent_of_their_mean_size": 1.2}, "PBEsol against r²SCAN+rVV10": {"on_each_member's_sign": {"agree": 5, "disagree": 0}, "on_each_pair's_order": {"agree": 10, "disagree": 0}, "mean_difference": -0.4, "mean_absolute_difference_as_percent_of_the_mean_size": 0.3, "mean_absolute_difference_in_changes_between_members_as_percent_of_their_mean_size": 2.4}, "LDA against r²SCAN+rVV10": {"on_each_member's_sign": {"agree": 5, "disagree": 0}, "on_each_pair's_order": {"agree": 10, "disagree": 0}, "mean_difference": 2.32, "mean_absolute_difference_as_percent_of_the_mean_size": 1.7, "mean_absolute_difference_in_changes_between_members_as_percent_of_their_mean_size": 5.5}}}]}